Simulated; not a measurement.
{"step": "SiHOCH(CH2N(CH3)2)(CH3)* → dmap* + SiH*", "abbreviations": {"dmap": "1-dimethylamino-2-propoxide, C5H12NO"}, "face": "δ-Ni₂Si(100)", "about": "Part of a network of reactions for the thermal atomic layer deposition of Ni2Si on itself. The slab was cut from the crystal at rev-vdW-DF2's lattice (a = 5.016, b = 3.715, c = 7.040 Å), and is 6.9 Å thick, with its lowest 44% of atoms held and Ni outermost. In rev-vdW-DF2 it had the lowest surface energy, by only 1 to 3%, of 57 endings of 9 low-index faces that aren't polar, each in its smallest cell, at chemical potentials midway between those of the film's equilibria with its two neighbouring solids. In rev-vdW-DF2's tests of this slab with Cl, CO and an adatom, a finer k-mesh than the energies' moved an energy of adsorption by up to 0.007 eV (0.5%), a wider cell (where the site was the same) by 0.009 eV (0.7%), and more held layers by 0.07 eV (5.0%), where the percentages are of those energies' mean size. The film is taken to be this form of the crystal, though it may grow in another, or be amorphous.", "method": "Plane-wave PAW DFT in our DFT code. rev-vdW-DF2 made the structures and vibrations, from starts that learned potentials proposed, and r²SCAN+rVV10, optB88-vdW and RPBE are single points on those structures. optB88-vdW is close kin to rev-vdW-DF2, so their agreement shows little, and RPBE has no dispersion, so it binds large fragments too weakly. A star marks what is adsorbed. Each fragment is alone in its cell on a clean face, where a film that grows is crowded and rough. Energies are electronic, with no zero-point energy unless they say so. The slab is Ni48Si24, with its lowest 32 atoms held, in a cell of 1.05 nm² by 25 Å, with a dipole correction. Its k-mesh is 2×2 shifted for structures and 3×3 for energies, which are extrapolated from a Gaussian smearing of 0.2 eV. Each energy had a search for lower electronic states. rev-vdW-DF2's also tested for a magnet, and the other methods have spin only where it found one. Wavenumbers are with the slab held still, so by the reduced mass the stretch of a bond to one of its atoms is too low, by up to about half where that atom is much the lighter. Reactants and products are each at their lowest found, and apart, from runs that aren't among those timed here. Atoms count as bonded within 1.22 times the sum of their covalent radii plus 0.1 Å, and hollows of different stacking aren't told apart.", "search": "The learned potential PET-MAD began 18 scans and 40 guesses with the bonds half made, and refined the lowest, which it also tried at 24 other places. Another learned potential climbed from 32 copies of the lowest tops. DFT tried 1 of the lowest paths, and a lower one may exist. Moves between sites and conformers are taken to be faster than the step. One calculator jumped between all these structures, which is the likely cause of any warning on its trajectory's energy.", "known_errors": ["Against 15 barriers of small molecules on Ru, Rh, Ir and NiAl, derived from measurements (three are those of functionals that match molecular beams, one of them RPBE), the mean absolute error was 0.41 eV (46% of the mean size) in rev-vdW-DF2, 0.50 (55%) in r²SCAN+rVV10, 0.35 (39%) in optB88-vdW and 0.16 (18%) in RPBE. On average rev-vdW-DF2 put the 7 from the gas 0.56 eV (77%) too low, the 5 splittings on the surface 0.29 eV (31%) too low and the 3 recombinations 0.28 eV (22%) too high. In rev-vdW-DF2, 29 differences between them of over 0.2 eV (0.87 on average) were 58% off, and 86% had the right sign. So rev-vdW-DF2 missed our pass mark (0.2 eV and 25%, with differences under 50% off and 85% right in sign). RPBE met it. Trends between faces are barely tested. No measured case had a halogen, a precursor or a large ligand, or was on Mo or a silicide.", "A random 162 steps were searched again on PET-MAD alone, about three times as hard and from another seed. In rev-vdW-DF2 its top was over 0.1 eV lower (about 14% of a typical barrier) in 24, and that much higher in 11. Only 10 of the lower ones were converged saddles that lead to the products, and those were at most 0.5 eV lower.", "As a test of the program alone, VASP made r²SCAN+rVV10 single points on the same structures for 1099 steps of smaller fragments without spin. Its barriers differed from our DFT code's by a mean 0.004 eV (0.6% of their mean size), and by at most 0.03."], "outcome": "The top is a saddle that was converged on DFT's forces, with a negative curvature along its mode. DFT relaxations from its two sides gave the structures before and after it. Those could stop at 0.05 eV/Å, so either may be a shelf and no true minimum.", "top_above_the_reactants_eV": {"rev-vdW-DF2": 0.9, "r²SCAN+rVV10": 0.75, "optB88-vdW": 1.03, "RPBE": 1.14, "range": "0.39 eV, 41% of their mean size (0.28 eV without RPBE)"}, "reaction_energy_eV": {"rev-vdW-DF2": 0.15, "r²SCAN+rVV10": -0.04, "optB88-vdW": 0.27, "RPBE": 0.19, "range": "0.31 eV, 191% of their mean size (0.31 eV without RPBE)", "signs": "differ"}, "rates": {"about": "By transition-state theory, at kT/h over the highest in free energy of the top and the two sides, with no tunnelling, diffusion or count of equivalent paths. Where two fragments meet, a constant is per site, and is to be multiplied by both coverages. The adsorbate's atoms vibrate harmonically on a rigid slab, with imaginary modes and those under 50 cm⁻¹ raised to that, which understates the entropy of what is loosely bound.", "°C": [200, 300, 400], "forward": {"rev-vdW-DF2_zero_point_change_to_the_top_eV": -0.02, "rev-vdW-DF2_prefactor_over_the_top_at_300_°C_per_s": "2.5e+12", "log10_rate_constant_per_s": {"rev-vdW-DF2": [3.0, 4.7, 5.8], "r²SCAN+rVV10": [4.6, 6.0, 7.0], "optB88-vdW": [1.6, 3.5, 4.8], "RPBE": [0.5, 2.6, 4.0], "range": [4.1, 3.4, 3.0], "range_without_RPBE": [3.0, 2.5, 2.2]}}, "backward": {"rev-vdW-DF2_zero_point_change_to_the_top_eV": -0.01, "rev-vdW-DF2_prefactor_over_the_top_at_300_°C_per_s": "5.7e+12", "log10_rate_constant_per_s": {"rev-vdW-DF2": [4.8, 6.2, 7.2], "r²SCAN+rVV10": [4.4, 5.9, 6.9], "optB88-vdW": [4.7, 6.1, 7.1], "RPBE": [2.8, 4.5, 5.8], "range": [2.0, 1.7, 1.4], "range_without_RPBE": [0.4, 0.3, 0.3]}}}, "in_rev-vdW-DF2": {"apart": {"SiHOCH(CH2N(CH3)2)(CH3)*": "N to 1 Ni; Si to 2 Ni", "dmap*": "O to 1 Ni and 1 Si; N to 1 Ni", "SiH*": "Si to 4 Ni and 3 Si"}, "along_the_path": {"before": {"eV_against_the_top_on_the_structures_mesh": -0.28, "parting_O19–Si20_Å": 1.8, "bonded": "N to 1 Ni; O to 1 Si; Si to 3 Ni and 1 Si"}, "top": {"eV_against_the_top_on_the_structures_mesh": 0.0, "parting_O19–Si20_Å": 2.46, "bonded": "N to 1 Ni; O to 1 Si; Si to 3 Ni and 3 Si"}, "after": {"eV_against_the_top_on_the_structures_mesh": -0.22, "parting_O19–Si20_Å": 3.02, "bonded": "N to 1 Ni; O to 1 Ni and 1 Si; Si to 3 Ni and 3 Si"}}, "at_the_top": {"bonds_to_the_slab_Å": {"N10–Ni(s)": [2.05], "O19–Si(s)": [1.74], "Si20–Ni(s)": [2.22, 2.27, 2.47], "Si20–Si(s)": [2.42, 2.76, 2.87]}, "own_bonds_Å": {"C1–C5": 1.52, "C5–C7": 1.53, "C7–N10": 1.49, "N10–C11": 1.48, "N10–C15": 1.48, "C5–O19": 1.43, "Si20–H21": 1.5}, "bader_charge_e": -0.27, "bader_charges_e": {"C1": 0.01, "C5": 0.5, "C7": 0.29, "N10": -0.93, "C11": 0.29, "C15": 0.29, "O19": -1.32, "Si20": 1.05}, "work_function_eV": {"clean": 4.95, "with_it": 3.65}, "d_band_centre_of_the_bonded_atoms_when_clean_eV": -1.57, "largest_move_of_a_slab_atom_Å": 0.29, "wavenumbers_cm-1": "60i 59 63 114 152 170 180 197 222 240 261 295 298 314 336 349 401 433 458 477 490 539 703 820 851 904 921 984 1001 1046 1071 1086 1119 1160 1164 1221 1261 1297 1343 1351 1361 1385 1406 1418 1426 1428 1431 1436 1442 1453 2065 2864 2885 2890 2896 2924 2933 2988 3003 3005 3020 3025 3044", "structure_Å": "C1 0.00 0.00 2.55; H2 -1.02 -0.38 2.43; H3 0.36 -0.28 3.55; H4 0.64 -0.49 1.80; C5 0.02 1.51 2.40; H6 -0.65 1.96 3.15; C7 1.44 2.06 2.61; H8 1.68 1.99 3.69; H9 2.17 1.45 2.05; N10 1.62 3.46 2.16; C11 0.62 4.36 2.79; H12 0.86 5.40 2.52; H13 -0.39 4.13 2.44; H14 0.67 4.26 3.90; C15 2.97 3.91 2.56; H16 3.06 3.90 3.66; H17 3.73 3.23 2.12; H18 3.15 4.92 2.18; O19 -0.51 1.96 1.15; Si20 -2.89 1.79 0.54; H21 -2.88 1.92 2.03; Ni(s) 1.40 3.49 0.12; Si(s) -0.24 1.72 -0.55; Ni(s) -2.38 2.20 -1.85; Si(s) -4.28 0.29 -0.74; Si(s) -2.96 4.31 -0.58; Ni(s) -4.56 2.61 -0.68; Ni(s) -2.00 0.09 -0.68"}}, "run_times": ["a search for a fragment's poses with the learned potential PET-MAD (93 atoms): 920 s on 16 vCPUs (AMD EPYC).", "a search for a step's saddles with the learned potential PET-MAD (93 atoms): 1,882 s on 16 vCPUs (Intel Xeon).", "rev-vdW-DF2 search for a saddle and its ends in our DFT code, with the learned potential PET-MAD choosing the steps (93 atoms): 793 s on 16 vCPUs (Intel Xeon).", "rev-vdW-DF2 relaxation of a slab in our DFT code (72 atoms): 23 s on 16 vCPUs (AMD EPYC).", "rev-vdW-DF2 single point on a slab in our DFT code, with a search for lower electronic states, 3 runs (72 to 93 atoms): 17 to 308 s each on 16 vCPUs (AMD EPYC).", "r²SCAN+rVV10 single point on a slab in our DFT code, with a search for lower electronic states, 2 runs (72 to 93 atoms): 100 to 287 s each on 16 vCPUs (AMD EPYC).", "optB88-vdW single point on a slab in our DFT code, with a search for lower electronic states, 2 runs (72 to 93 atoms): 37 to 48 s each on 16 vCPUs (AMD EPYC).", "RPBE single point on a slab in our DFT code, with a search for lower electronic states, 2 runs (72 to 93 atoms): 30 to 60 s each on 16 vCPUs (AMD EPYC, Intel Xeon).", "searches for saddles and their ends with a learned potential, and not DFT (93 atoms): 31 s on one shared H100.", "rev-vdW-DF2 force constants of an adsorbate by finite differences in our DFT code, 4 runs (93 atoms): 447 to 2,127 s each on 16 vCPUs (AMD EPYC, Intel Xeon)."]}